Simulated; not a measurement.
{"formula": "BaRhZnGa2", "space_group": "P4/mmm", "property": "electric field gradients and quadrupole couplings", "method": {"name": "r²SCAN", "program": "dft", "known_error": "In our tests on 74 crystals, 83 quadrupole couplings of various elements lay typically 10% from the measured ones, and within 25% four times in five, though small ones can be far off."}, "notes": ["The gradients are for atoms at rest. Vzz is the tensor's principal value of largest size. A coupling is the size of eQVzz/h, for the isotope's tabulated quadrupole moment Q (Stone, IAEA, INDC(NDS)-0833, 2021)."], "caution": "Some of these results are doubtful; see the notes after them.", "structure": {"cell": {"a": 4.801, "c": 4.913}, "sites": [["Ba", "1a", 0, 0, 0], ["Rh", "1d", 0.5, 0.5, 0.5], ["Zn", "1c", 0.5, 0.5, 0], ["Ga", "2e", 0, 0.5, 0.5]], "relaxed_in": "r²SCAN", "starting_structure": "a calculated one from the Alexandria database"}, "values": {"sites": {"Ba": {"Vzz_1e21_V_per_m2": 0.58, "asymmetry": 0.0, "isotope": "137Ba", "quadrupole_coupling_size_MHz": 3.29, "highest_NQR_line_MHz": 1.64}, "Rh": {"Vzz_1e21_V_per_m2": -1.03, "asymmetry": 0.0}, "Zn": {"Vzz_1e21_V_per_m2": -13.4, "asymmetry": 0.0, "isotope": "67Zn", "quadrupole_coupling_size_MHz": 39.4, "highest_NQR_line_MHz": 11.8}, "Ga": {"Vzz_1e21_V_per_m2": -18.9, "asymmetry": 0.12, "Vzz_axis": "at right angles to c (towards a neighbouring Rh)", "isotope": "69Ga", "quadrupole_coupling_size_MHz": 78.3, "highest_NQR_line_MHz": 39.2}}}, "ground_state": {"method": "r²SCAN", "program": "dft", "energy_above_hull_meV_per_atom": 44, "magnetic_order": "none"}, "notes_on_the_results": {"notes": ["Among the atoms of Ga, Vzz lies along 2 different directions.", "By Löwdin's projections, Ga's p orbital along the axis of Vzz holds 0.89 electrons, and the two across it 0.60 each on average. These counts move charge from anions to cations, so they compare only between sites with like neighbours, and to about 0.03 electron. In our tests such counts followed large changes of a gradient, but not always those of about 10%.", "At Ba, Rh and Zn, a coarser mesh of k-points may change the gradient by up to a quarter, or by 0.04 × 10²¹ V/m² where it is small."]}, "run_times": {"this_property": ["r²SCAN single point with electric field gradients, 2 runs (5 atoms): 21 s (1,600 k-points) and 31 s (3,528 k-points) on 4 vCPUs (AMD EPYC).", "r²SCAN single point (5 atoms, 700 k-points): 13 s on 4 vCPUs (AMD EPYC).", "Together these used 4.3 vCPU-minutes."]}}